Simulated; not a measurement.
{"formula": "Sr2Pd4GaGe3", "space_group": "P-4m2", "property": "optical response and colour of a metal", "method": {"name": "r²SCAN", "program": "dft", "known_error": "In our tests on 21 metals, its reflectance near 633 nm missed the measured one by 4 percentage points in the median, but by 19 to 28 in copper, TiN and AuAl₂, and in an earlier test by 38 in VN."}, "notes": ["The spectrum is that of independent particles, without local fields or spin–orbit coupling. The free electrons' damping isn't calculated, but taken as 0.1 eV. The transitions between bands are smeared by 0.1 eV, and their lifetimes, which would smooth peaks and dips, are left out.", "A reflectance is a flat surface's at normal incidence, and the colour is that of its mirror reflection in daylight. They and ε are means over polarisations. The film is free-standing and has that mean ε, and the sunlight is AM1.5G. The sphere is far smaller than the wavelength, and a value for a range is a mean over photon energy.", "The lowest plasmon is taken as the first energy at which ε₁ rises through zero with an ε₂ under 2, or under 5 if that zero is sharp. The strongest peak of energy loss can lie far higher. Over 8 eV ε₁ often grazes zero, so the plasmon can be many eV wide, and another zero could have counted. Its energy hasn't been tested against measurement."], "values": {"unscreened_plasma_energy_of_free_electrons_eV": 4.84, "least_unscreened_plasma_energy_over_polarisations_eV": 3.64, "polarisation_of_plasmon_and_onset": "across c", "lowest_plasmon_eV": 12.83, "interband_onset_eV": null, "reflectance_percent": {"450 nm": 51, "550 nm": 69, "633 nm": 73, "650 nm": 73}, "permittivity_at_633_nm": {"ε1": -13, "ε2": 11}, "interband_ε2": {"0.5 eV": 83, "0.75 eV": 51, "1 eV": 32, "1.25 eV": 24, "1.5 eV": 17, "2 eV": 9.7, "3 eV": 4.3, "5 eV": 6.2}, "plasmonic_quality_−ε1/ε2_at_633_nm": 1.2, "colour_CIELAB": {"L*": 86, "a*": -3, "b*": 15, "C*": 16}, "sunlight_absorbed_by_an_opaque_piece_percent": 31, "daylight_through_a_10_nm_film_percent": 42, "width_of_hyperbolic_range_eV": 0.0, "absorption_of_a_small_sphere_in_water_um2_per_um3": {"400 to 700 nm": 38, "700 to 1350 nm": 4.6}, "mean_interband_ε2_from_800_to_2500_nm": 38}, "structure": {"cell": {"a": 4.381, "c": 10.296}, "sites": [["Sr", "2g", 0, 0.5, 0.2509], ["Pd", "1a", 0, 0, 0], ["Pd", "1b", 0.5, 0.5, 0], ["Pd", "2g", 0, 0.5, 0.6292], ["Ga", "1c", 0.5, 0.5, 0.5], ["Ge", "1d", 0, 0, 0.5], ["Ge", "2g", 0, 0.5, 0.8766]], "relaxed_in": "r²SCAN", "starting_structure": "a calculated one from the Alexandria database"}, "ground_state": {"method": "r²SCAN", "program": "dft", "energy_above_hull_meV_per_atom": 20, "magnetic_order": "none"}, "notes_on_the_results": {"notes": ["The free electrons' plasma energy is 4.84 eV (5.3 across c and 3.6 along c). The plasmon is given for light polarised across c, where the crystal conducts best. That polarisation's ε₁ first rises through zero at 3.55 eV, but with an ε₂ of 5.3 that is too damped to count as a plasmon. The lowest zero that is sharp, or has little loss, is the plasmon at 12.83 eV.", "Up to 8 eV, the mean ε₂ of the transitions between bands has a local peak of 6.4 at 5.2 eV. For light polarised across c, the ε₂ of the transitions between bands is already over 1 at 0.3 eV, the lowest energy that is looked at, so no onset is given. A clear window, in which it stays under 1 just above the plasmon, is looked for only where the plasmon lies under 5 eV.", "Between 0.5 and 5 eV, a small sphere of it in water absorbs with its most prominent peak at 2.81 eV, where its cross-section for each volume is 71 μm² per μm³ and ε is −3.2 + 3.1i for the polarisation that absorbs most. The sphere's plasmon needs ε₁ near −3.5 and a small ε₂.", "From 5.55 eV to 6.68 eV, ε₁ is negative for one polarisation and positive for another, and that is the widest of several such stretches. But to count as hyperbolic it has to be larger in size than ε₂ in both, and no such range is 0.05 eV wide. Within that stretch it comes nearest at 6.24 eV, where ε is 0.52 + 4.5i across c and −0.65 + 4.4i along c."]}, "run_times": {"this_property": ["r²SCAN single point with independent-particle optics (10 atoms, 294 k-points, 147-point k-mesh for the optics, 166 bands, k·p interpolation between the k-points): 1.9 min on 4 vCPUs (AMD EPYC)."]}}